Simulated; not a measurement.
{"formula": "La2Pd4Al3", "space_group": "Cmce", "property": "relaxed structure and formation energy", "method": {"name": "r²SCAN", "program": "dft", "known_error": "On alloys and other crystals with few anions or none in our tests, it missed measured formation enthalpies by 0.05 eV per atom and volumes by 1.5% on average. Its competing phases and elements may have used any of our builds. Put on one zero, their energies agreed within 0.13 meV per atom in nine of ten, but about one magnetic run in fifty ended in another state."}, "notes": ["A learned potential took the relaxation's first steps, and DFT finished it. No distortion of lower symmetry was looked for, except any that an order of spins or orbitals brings, so the crystal may be unstable against one.", "The hull is built from a list of measured and predicted phases of these elements, in the same method. Most of those were relaxed by a learned potential and then loosely by DFT, which in a few left the potential's cell as it was.", "In our tests the cohesive energies of 22 transition metals missed by 0.4 eV per atom on average, and a compound carries its elements' errors in proportion.", "The states at the Fermi level are averaged over about 0.1 eV.", "A label such as Pd1 counts that element's sites, in the structure's order.", "The formation energy is relative to double hcp La, fcc Pd (ferromagnetic in r²SCAN, unlike the real metal; the moments lower that metal by about 10 meV per Pd atom) and fcc Al.", "Our list of phases has no other structure of this formula, so none was compared."], "values": {"formation_energy_eV_per_atom": -0.867, "energy_above_hull_meV_per_atom": 30, "cohesive_energy_eV_per_atom": 4.76, "band_gap_eV": 0.0, "states_at_fermi_level_per_eV_per_atom": 0.63, "unenhanced_sommerfeld_coefficient_mJ_per_K2_per_mol_of_atoms": 1.49, "density_g_per_cm3": 7.5, "volume_Å3_per_atom": 19.29, "magnetic_order": "none", "dimensions_of_bonding": 3, "is_polar": false, "nearest_neighbours_Å": {"Pd–Al": 2.59, "La–Pd": 2.95}, "neighbours": {"La": "8 Pd at 2.95 to 3.46 Å, 7 Al at 3.23 to 3.57 Å and 3 La (1 at 3.66 and 2 at 3.83 Å)", "Pd1": "3 Al (2 at 2.60 and 1 at 2.61 Å), 4 Pd (2 at 2.89 and 2 at 3.08 Å) and 4 La (2 at 2.95 and 2 at 3.40 Å)", "Pd2": "5 Al (2 at 2.59, 2 at 2.66 and 1 at 2.93 Å), 2 Pd at 3.08 Å and 4 La (2 at 3.17, 1 at 3.24 and 1 at 3.46 Å)", "Al1": "6 Pd (4 at 2.60 and 2 at 2.93 Å) and 6 La (4 at 3.42 and 2 at 3.57 Å) [icosahedron]", "Al2": "5 Pd (2 at 2.59, 1 at 2.61 and 2 at 2.66 Å), 2 Al at 2.89 Å and 4 La (2 at 3.23 and 2 at 3.50 Å)"}, "lowest_mixture_of_other_formulas": [{"formula": "LaPd3Al2", "space_group": "Pnma", "share_of_atoms": 0.444, "formation_energy_eV_per_atom": -0.915, "structure_is_from": "OQMD"}, {"formula": "La3Pd4Al4", "space_group": "Immm", "share_of_atoms": 0.407, "formation_energy_eV_per_atom": -0.875, "structure_is_from": "Alexandria"}, {"formula": "LaPd2Al", "space_group": "Pnma", "share_of_atoms": 0.148, "formation_energy_eV_per_atom": -0.905, "structure_is_by_analogy": true}], "energy_above_that_mixture_meV_per_atom": 30}, "structure": {"cell": {"a": 5.771, "b": 16.048, "c": 7.498}, "sites": [["La", "8f", 0, 0.1072, 0.4175], ["Pd", "8e", 0.25, 0.432, 0.25], ["Pd", "8f", 0, 0.1826, 0.0172], ["Al", "4a", 0, 0, 0], ["Al", "8e", 0.25, 0.2694, 0.25]], "relaxed_in": "r²SCAN", "before_relaxation": {"source": "a calculated one from the Alexandria database", "space_group": "Cmce", "cell": {"a": 5.799, "b": 16.048, "c": 7.563}, "sites": [["La", "8f", 0, 0.1076, 0.4163], ["Pd", "8e", 0.25, 0.4334, 0.25], ["Pd", "8f", 0, 0.1828, 0.0185], ["Al", "4a", 0, 0, 0], ["Al", "8e", 0.25, 0.27, 0.25]]}}, "notes_on_the_results": {"notes": ["The relaxed crystal is itself among the listed phases, one from Alexandria.", "No lower state came from starting with parallel or opposed spins."]}, "run_times": {"relaxation_and_ground_state": ["The learned potential PET-MAD, first guess at the structure, which DFT may not use (18 atoms): 24 s on 4 vCPUs (AMD EPYC).", "r²SCAN single point (18 atoms, 36 k-points, spin-polarised): 3 s on one H100 GPU.", "r²SCAN single point, 10 runs: from 17 s (18 atoms, 96 k-points, light settings) to 98 s (36 atoms, 48 k-points, spin-polarised, light settings) on 4 vCPUs, summing to 8.6 min.", "r²SCAN relaxation (18 atoms, 120 k-points, 6 steps): 36 s on 4 vCPUs (AMD EPYC 9R45).", "r²SCAN single point with band energies (18 atoms, 144 k-points, bands at 116 k-points): 15 s on 16 vCPUs (AMD EPYC).", "Together these used 42 vCPU-minutes and 3 s of an H100."]}}